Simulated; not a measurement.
{"formula": "C15H18O7", "space_group": "P2_1", "property": "Bader charges", "method": {"name": "r²SCAN+rVV10, with Bader's analysis of the density", "program": "our DFT code", "known_error": "In our tests on over 100 crystals, our DFT code's and VASP's mean charges of an element differed by 0.01 e in the median, and by about 0.3 e at most, in perchlorates, where our DFT code's match a calculation with all the electrons."}, "notes": ["Sites are numbered by element in the order of the structure's list, and are given only where an element's atoms differ by 0.05 e or more.", "A Bader charge is not an oxidation state: in a salt it's usually smaller, and in an alloy it also counts how the atoms share the space.", "Our own script averages the atoms' charges, and gives any maximum of the density on a bond between two like atoms of a non-metal or metalloid to those atoms.", "The remaining notes are on the crystal's structure and ground state.", "In a crystal of molecules, the gap in r²SCAN+rVV10 was typically 35 to 45% narrower than by G₀W₀ in our tests."], "values": {"mean_charges_e": {"C": 0.4, "H": 0.13, "O": -1.18}, "charges_of_unlike_sites_e": {"C1": -0.06, "C2": 1.64, "C3": -0.09, "C4": 0.03, "C5": 0.4, "C6": 0.01, "C7": 0.02, "C8": 0.45, "C9": 1.08, "C10": -0.03, "C11": 0.46, "C12": -0.07, "C13": 1.6, "C14": 0.54, "C15": -0.03, "H1": 0.05, "H2": 0.11, "H3": 0.09, "H4": 0.07, "H5": 0.05, "H6": 0.08, "H7": 0.06, "H8": 0.07, "H9": 0.05, "H10": 0.03, "H11": 0.02, "H12": 0.03, "H13": 0.03, "H14": 0.1, "H15": 0.63, "H16": 0.1, "H17": 0.06, "H18": 0.63, "O1": -1.24, "O2": -1.15, "O3": -1.11, "O4": -1.21, "O5": -1.12, "O6": -1.23, "O7": -1.18}, "mean_basin_volumes_Å3": {"C": 8.0, "H": 5.9, "O": 16.1}}, "structure": {"cell": {"a": 9.707, "b": 7.444, "c": 10.31, "beta": 107.59}, "sites": [["C", "2a", 0.0032, 0, 0.1703], ["C", "2a", 0.0358, 0.6533, 0.3441], ["C", "2a", 0.0793, 0.1446, 0.1582], ["C", "2a", 0.0817, 0.8293, 0.1598], ["C", "2a", 0.1443, 0.1848, 0.5473], ["C", "2a", 0.1529, 0.7493, 0.3037], ["C", "2a", 0.1944, 0.8924, 0.0924], ["C", "2a", 0.2191, 0.0928, 0.132], ["C", "2a", 0.2769, 0.6241, 0.3023], ["C", "2a", 0.2977, 0.7316, 0.7325], ["C", "2a", 0.3253, 0.7717, 0.1191], ["C", "2a", 0.3503, 0.1408, 0.2464], ["C", "2a", 0.3637, 0.2871, 0.0572], ["C", "2a", 0.4259, 0.8401, 0.7207], ["C", "2a", 0.4344, 0.2532, 0.203], ["H", "2a", 0.0116, 0.7262, 0.0986], ["H", "2a", 0.0533, 0.2829, 0.1738], ["H", "2a", 0.0985, 0.5016, 0.8065], ["H", "2a", 0.1198, 0.0513, 0.5035], ["H", "2a", 0.1414, 0.8949, -0.0176], ["H", "2a", 0.1665, 0.2787, 0.4754], ["H", "2a", 0.1979, 0.8569, 0.3762], ["H", "2a", 0.1967, 0.8002, 0.6809], ["H", "2a", 0.2352, 0.178, 0.6405], ["H", "2a", 0.2363, 0.5095, 0.2342], ["H", "2a", 0.2987, 0.5978, 0.689], ["H", "2a", 0.3055, 0.7147, 0.8396], ["H", "2a", 0.2955, 0.6502, 0.0566], ["H", "2a", 0.3677, 0.0911, 0.3488], ["H", "2a", 0.3779, 0.6606, 0.4922], ["H", "2a", 0.4141, 0.8365, 0.0931], ["H", "2a", 0.4236, 0.9746, 0.7636], ["H", "2a", 0.4987, 0.9251, 0.5722], ["O", "2a", 0.0086, 0.0048, 0.6957], ["O", "2a", 0.0195, 0.2567, 0.5782], ["O", "2a", 0.2388, 0.1916, 0.0172], ["O", "2a", 0.3474, 0.5553, 0.4311], ["O", "2a", 0.3805, 0.7204, 0.2587], ["O", "2a", 0.4002, 0.385, 0.9798], ["O", "2a", 0.4148, 0.856, 0.5795]], "relaxed_in": "r²SCAN+rVV10", "starting_structure": "a measured one from the Crystallography Open Database"}, "ground_state": {"method": "r²SCAN+rVV10", "program": "our DFT code", "energy_above_hull_meV_per_atom": 223, "magnetic_order": "none"}, "notes_on_the_results": {"notes": ["The basins leave out 4% of the cell, where the density is under 0.001 electrons per bohr³.", "The remaining notes are on the crystal's structure and ground state.", "Its volume ends 5% smaller than in the measured structure from which it began. The calculation leaves out thermal and zero-point expansion."]}, "run_times": {"this_property": ["Our DFT code, r²SCAN+rVV10 single point with Bader charges (80 atoms, 60 k-points): 56 s on 16 vCPUs (Intel Xeon)."]}}